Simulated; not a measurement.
{"series": "A dangling bond takes a halogen from a molecule (the etchant: CF₄; the atom's end groups: none; the atom's bonds to the solid: 3)", "what_changes": "the surface and its site", "about": "These values are gathered from the members' own records, and the series may have further members that aren't given here. A pair of members is compared in the methods that have both. The methods disagree on it if two put it in opposite orders, each by more than any stated margin, and it's otherwise too close to tell if one is within that margin. Signs are counted likewise. A percentage is null where the mean size is within the margin. Agreement between methods doesn't show that they're right.", "quantities": [{"quantity": "the barrier from the lowest earlier minimum on the surface to the saddle, in eV", "methods_and_checks": ["Plane-wave PAW DFT on slabs in VASP 6.6.1, with no zero-point terms. A learned potential proposed the structures, r²SCAN+rVV10 converged them, and any other method is a single point on those. For five abstractions of H from silanes and germane by H or Br atoms in the gas, whose measured activation energies are 0.03 to 0.22 eV, r²SCAN+rVV10 and HSE06-D3(BJ) gave no barrier, and CCSD(T) on r²SCAN+rVV10's paths was 67% too low, so all missed our mark. These checks, and any counts of repeated searches, are from calculations in our DFT code, another code. The quickest 26 of 28 steps that were searched afresh in both codes had the same sort of outcome, though in one a search found only a part of the path. Their r²SCAN+rVV10 barriers and other energies differed by a mean 0.018 eV (under 2%), and by at most 0.05 eV but for two reaction energies (0.13 and 0.28 eV), whose searches probably found different products. The other 2 weren't compared. RPBE has no dispersion term, so can put a state that dispersion binds, as it does a large adsorbed molecule, far too high. The methods' agreement is therefore also counted without it. A value “on a cluster” is a hybrid's on the slab, corrected to the named method on a cluster that is cut from it, and so isn't independent of that hybrid's."], "members": [{"member": "4H-SiC(0001), with one H on each top Si atom; site 1; (*C)₃Si", "note": "Its own record lists a doubt.", "r²SCAN+rVV10": 1.09, "CCSD(T) on a cluster": 1.55, "HSE06-D3(BJ)": 1.3, "rev-vdW-DF2": 0.86, "RPBE": 1.06, "ωB97M-V on a cluster": 1.33}, {"member": "Ge(100)-(2×1), with one H on each dimer atom; site 1; (*Ge)₂(*GeH)Ge", "note": "Its own record lists a doubt.", "r²SCAN+rVV10": 1.54, "HSE06-D3(BJ)": 1.78, "rev-vdW-DF2": 1.3, "RPBE": 1.19, "ωB97M-V on a cluster": 1.98}, {"member": "Ge(110), with one H on each top Ge atom; site 1; (*Ge)(*GeH)₂Ge", "note": "Its own record lists a doubt.", "r²SCAN+rVV10": 1.45, "HSE06-D3(BJ)": 1.74, "rev-vdW-DF2": 1.25, "RPBE": 1.39, "ωB97M-V on a cluster": 1.93}, {"member": "Ge(111), with one H on each top Ge atom; site 1; (*Ge)₃Ge", "note": "Its own record lists a doubt.", "r²SCAN+rVV10": 1.49, "HSE06-D3(BJ)": 1.75, "rev-vdW-DF2": 1.25, "RPBE": 1.23, "ωB97M-V on a cluster": 1.94}, {"member": "Si(100)-(2×1), with one Cl on each dimer atom; site 1; (*Si)₂(*SiCl)Si", "note": "Its own record lists a doubt.", "r²SCAN+rVV10": 1.13, "HSE06-D3(BJ)": 1.43, "rev-vdW-DF2": 0.92, "RPBE": 1.1, "ωB97M-V on a cluster": 1.52}, {"member": "Si(100)-(2×1), with one H on each dimer atom; site 1; (*Si)₂(*SiH)Si", "note": "Its own record lists a doubt.", "r²SCAN+rVV10": 1.31, "HSE06-D3(BJ)": 1.57, "rev-vdW-DF2": 1.07, "RPBE": 1.06, "ωB97M-V on a cluster": 1.66}, {"member": "Si(110), with one H on each top Si atom; site 1; (*Si)(*SiH)₂Si", "note": "Its own record lists a doubt.", "r²SCAN+rVV10": 1.26, "HSE06-D3(BJ)": 1.57, "rev-vdW-DF2": 1.04, "RPBE": 1.21, "ωB97M-V on a cluster": 1.65}, {"member": "Si(111), with one H on each top Si atom; site 1; (*Si)₃Si", "note": "Its own record lists a doubt.", "r²SCAN+rVV10": 1.26, "HSE06-D3(BJ)": 1.55, "rev-vdW-DF2": 1.03, "RPBE": 1.09, "ωB97M-V on a cluster": 1.63}, {"member": "Si₀.₅Ge₀.₅(100)-(2×1), with one H on each dimer atom; site 1; (*Ge)₂(*SiH)Ge", "note": "Its own record lists a doubt.", "r²SCAN+rVV10": 1.53, "HSE06-D3(BJ)": 1.76, "rev-vdW-DF2": 1.28, "RPBE": 1.16, "ωB97M-V on a cluster": 1.96}], "agreement": {"margin": 0.03, "all methods but CCSD(T) on a cluster and RPBE and ωB97M-V on a cluster": {"on_each_member's_sign": {"agree": 9, "disagree": 0}, "on_each_pair's_order": {"agree": 28, "disagree": 0, "too_close_to_tell": 8}}, "all methods": {"on_each_member's_sign": {"agree": 9, "disagree": 0}, "on_each_pair's_order": {"agree": 20, "disagree": 8, "too_close_to_tell": 8}}, "HSE06-D3(BJ) against r²SCAN+rVV10": {"on_each_member's_sign": {"agree": 9, "disagree": 0}, "on_each_pair's_order": {"agree": 28, "disagree": 0, "too_close_to_tell": 8}, "mean_difference": 0.266, "mean_absolute_difference_as_percent_of_the_mean_size": 19.8, "mean_absolute_difference_in_changes_between_members_as_percent_of_their_mean_size": 20.3}, "rev-vdW-DF2 against r²SCAN+rVV10": {"on_each_member's_sign": {"agree": 9, "disagree": 0}, "on_each_pair's_order": {"agree": 30, "disagree": 0, "too_close_to_tell": 6}, "mean_difference": -0.229, "mean_absolute_difference_as_percent_of_the_mean_size": 17.1, "mean_absolute_difference_in_changes_between_members_as_percent_of_their_mean_size": 9.3}, "RPBE against r²SCAN+rVV10": {"on_each_member's_sign": {"agree": 9, "disagree": 0}, "on_each_pair's_order": {"agree": 20, "disagree": 8, "too_close_to_tell": 8}, "mean_difference": -0.174, "mean_absolute_difference_as_percent_of_the_mean_size": 13.0, "mean_absolute_difference_in_changes_between_members_as_percent_of_their_mean_size": 80.3}, "ωB97M-V on a cluster against r²SCAN+rVV10": {"on_each_member's_sign": {"agree": 9, "disagree": 0}, "on_each_pair's_order": {"agree": 29, "disagree": 0, "too_close_to_tell": 7}, "mean_difference": 0.393, "mean_absolute_difference_as_percent_of_the_mean_size": 29.4, "mean_absolute_difference_in_changes_between_members_as_percent_of_their_mean_size": 39.5}}}, {"quantity": "the largest rise on the whole way from the reactants to the products, any desorption included, in eV", "methods_and_checks": ["Plane-wave PAW DFT on slabs in VASP 6.6.1, with no zero-point terms. A learned potential proposed the structures, r²SCAN+rVV10 converged them, and any other method is a single point on those. For five abstractions of H from silanes and germane by H or Br atoms in the gas, whose measured activation energies are 0.03 to 0.22 eV, r²SCAN+rVV10 and HSE06-D3(BJ) gave no barrier, and CCSD(T) on r²SCAN+rVV10's paths was 67% too low, so all missed our mark. These checks, and any counts of repeated searches, are from calculations in our DFT code, another code. The quickest 26 of 28 steps that were searched afresh in both codes had the same sort of outcome, though in one a search found only a part of the path. Their r²SCAN+rVV10 barriers and other energies differed by a mean 0.018 eV (under 2%), and by at most 0.05 eV but for two reaction energies (0.13 and 0.28 eV), whose searches probably found different products. The other 2 weren't compared. RPBE has no dispersion term, so can put a state that dispersion binds, as it does a large adsorbed molecule, far too high. The methods' agreement is therefore also counted without it. A value “on a cluster” is a hybrid's on the slab, corrected to the named method on a cluster that is cut from it, and so isn't independent of that hybrid's."], "members": [{"member": "4H-SiC(0001), with one H on each top Si atom; site 1; (*C)₃Si", "note": "Its own record lists a doubt.", "r²SCAN+rVV10": 1.09, "CCSD(T) on a cluster": 1.55, "HSE06-D3(BJ)": 1.3, "rev-vdW-DF2": 0.86, "RPBE": 1.06, "ωB97M-V on a cluster": 1.33}, {"member": "Ge(100)-(2×1), with one H on each dimer atom; site 1; (*Ge)₂(*GeH)Ge", "note": "Its own record lists a doubt.", "r²SCAN+rVV10": 1.54, "HSE06-D3(BJ)": 1.78, "rev-vdW-DF2": 1.3, "RPBE": 1.36, "ωB97M-V on a cluster": 1.98}, {"member": "Ge(110), with one H on each top Ge atom; site 1; (*Ge)(*GeH)₂Ge", "note": "Its own record lists a doubt.", "r²SCAN+rVV10": 1.45, "HSE06-D3(BJ)": 1.74, "rev-vdW-DF2": 1.25, "RPBE": 1.43, "ωB97M-V on a cluster": 1.93}, {"member": "Ge(111), with one H on each top Ge atom; site 1; (*Ge)₃Ge", "note": "Its own record lists a doubt.", "r²SCAN+rVV10": 1.49, "HSE06-D3(BJ)": 1.75, "rev-vdW-DF2": 1.25, "RPBE": 1.34, "ωB97M-V on a cluster": 1.94}, {"member": "Si(100)-(2×1), with one Cl on each dimer atom; site 1; (*Si)₂(*SiCl)Si", "note": "Its own record lists a doubt.", "r²SCAN+rVV10": 1.13, "HSE06-D3(BJ)": 1.43, "rev-vdW-DF2": 0.92, "RPBE": 1.17, "ωB97M-V on a cluster": 1.52}, {"member": "Si(100)-(2×1), with one H on each dimer atom; site 1; (*Si)₂(*SiH)Si", "note": "Its own record lists a doubt.", "r²SCAN+rVV10": 1.31, "HSE06-D3(BJ)": 1.57, "rev-vdW-DF2": 1.07, "RPBE": 1.18, "ωB97M-V on a cluster": 1.66}, {"member": "Si(110), with one H on each top Si atom; site 1; (*Si)(*SiH)₂Si", "note": "Its own record lists a doubt.", "r²SCAN+rVV10": 1.26, "HSE06-D3(BJ)": 1.57, "rev-vdW-DF2": 1.04, "RPBE": 1.26, "ωB97M-V on a cluster": 1.65}, {"member": "Si(111), with one H on each top Si atom; site 1; (*Si)₃Si", "note": "Its own record lists a doubt.", "r²SCAN+rVV10": 1.26, "HSE06-D3(BJ)": 1.55, "rev-vdW-DF2": 1.03, "RPBE": 1.17, "ωB97M-V on a cluster": 1.63}, {"member": "Si₀.₅Ge₀.₅(100)-(2×1), with one H on each dimer atom; site 1; (*Ge)₂(*SiH)Ge", "note": "Its own record lists a doubt.", "r²SCAN+rVV10": 1.53, "HSE06-D3(BJ)": 1.76, "rev-vdW-DF2": 1.28, "RPBE": 1.34, "ωB97M-V on a cluster": 1.96}], "agreement": {"margin": 0.03, "all methods but CCSD(T) on a cluster and RPBE and ωB97M-V on a cluster": {"on_each_member's_sign": {"agree": 9, "disagree": 0}, "on_each_pair's_order": {"agree": 28, "disagree": 0, "too_close_to_tell": 8}}, "all methods": {"on_each_member's_sign": {"agree": 9, "disagree": 0}, "on_each_pair's_order": {"agree": 25, "disagree": 4, "too_close_to_tell": 7}}, "HSE06-D3(BJ) against r²SCAN+rVV10": {"on_each_member's_sign": {"agree": 9, "disagree": 0}, "on_each_pair's_order": {"agree": 28, "disagree": 0, "too_close_to_tell": 8}, "mean_difference": 0.266, "mean_absolute_difference_as_percent_of_the_mean_size": 19.8, "mean_absolute_difference_in_changes_between_members_as_percent_of_their_mean_size": 20.3}, "rev-vdW-DF2 against r²SCAN+rVV10": {"on_each_member's_sign": {"agree": 9, "disagree": 0}, "on_each_pair's_order": {"agree": 30, "disagree": 0, "too_close_to_tell": 6}, "mean_difference": -0.229, "mean_absolute_difference_as_percent_of_the_mean_size": 17.1, "mean_absolute_difference_in_changes_between_members_as_percent_of_their_mean_size": 9.3}, "RPBE against r²SCAN+rVV10": {"on_each_member's_sign": {"agree": 9, "disagree": 0}, "on_each_pair's_order": {"agree": 25, "disagree": 4, "too_close_to_tell": 7}, "mean_difference": -0.0833, "mean_absolute_difference_as_percent_of_the_mean_size": 6.9, "mean_absolute_difference_in_changes_between_members_as_percent_of_their_mean_size": 49.9}, "ωB97M-V on a cluster against r²SCAN+rVV10": {"on_each_member's_sign": {"agree": 9, "disagree": 0}, "on_each_pair's_order": {"agree": 29, "disagree": 0, "too_close_to_tell": 7}, "mean_difference": 0.393, "mean_absolute_difference_as_percent_of_the_mean_size": 29.4, "mean_absolute_difference_in_changes_between_members_as_percent_of_their_mean_size": 39.5}}}, {"quantity": "the saddle's energy from the gas, in eV", "methods_and_checks": ["Plane-wave PAW DFT on slabs in VASP 6.6.1, with no zero-point terms. A learned potential proposed the structures, r²SCAN+rVV10 converged them, and any other method is a single point on those. For five abstractions of H from silanes and germane by H or Br atoms in the gas, whose measured activation energies are 0.03 to 0.22 eV, r²SCAN+rVV10 and HSE06-D3(BJ) gave no barrier, and CCSD(T) on r²SCAN+rVV10's paths was 67% too low, so all missed our mark. These checks, and any counts of repeated searches, are from calculations in our DFT code, another code. The quickest 26 of 28 steps that were searched afresh in both codes had the same sort of outcome, though in one a search found only a part of the path. Their r²SCAN+rVV10 barriers and other energies differed by a mean 0.018 eV (under 2%), and by at most 0.05 eV but for two reaction energies (0.13 and 0.28 eV), whose searches probably found different products. The other 2 weren't compared. RPBE has no dispersion term, so can put a state that dispersion binds, as it does a large adsorbed molecule, far too high. The methods' agreement is therefore also counted without it. A value “on a cluster” is a hybrid's on the slab, corrected to the named method on a cluster that is cut from it, and so isn't independent of that hybrid's."], "members": [{"member": "4H-SiC(0001), with one H on each top Si atom; site 1; (*C)₃Si", "note": "Its own record lists a doubt.", "r²SCAN+rVV10": 0.95, "CCSD(T) on a cluster": 1.43, "HSE06-D3(BJ)": 1.18, "rev-vdW-DF2": 0.73, "RPBE": 1.08, "ωB97M-V on a cluster": 1.21}, {"member": "Ge(100)-(2×1), with one H on each dimer atom; site 1; (*Ge)₂(*GeH)Ge", "note": "Its own record lists a doubt.", "r²SCAN+rVV10": 1.35, "HSE06-D3(BJ)": 1.62, "rev-vdW-DF2": 1.14, "RPBE": 1.36, "ωB97M-V on a cluster": 1.82}, {"member": "Ge(110), with one H on each top Ge atom; site 1; (*Ge)(*GeH)₂Ge", "note": "Its own record lists a doubt.", "r²SCAN+rVV10": 1.32, "HSE06-D3(BJ)": 1.62, "rev-vdW-DF2": 1.13, "RPBE": 1.43, "ωB97M-V on a cluster": 1.81}, {"member": "Ge(111), with one H on each top Ge atom; site 1; (*Ge)₃Ge", "note": "Its own record lists a doubt.", "r²SCAN+rVV10": 1.34, "HSE06-D3(BJ)": 1.62, "rev-vdW-DF2": 1.12, "RPBE": 1.34, "ωB97M-V on a cluster": 1.81}, {"member": "Si(100)-(2×1), with one Cl on each dimer atom; site 1; (*Si)₂(*SiCl)Si", "note": "Its own record lists a doubt.", "r²SCAN+rVV10": 0.96, "HSE06-D3(BJ)": 1.3, "rev-vdW-DF2": 0.77, "RPBE": 1.17, "ωB97M-V on a cluster": 1.4}, {"member": "Si(100)-(2×1), with one H on each dimer atom; site 1; (*Si)₂(*SiH)Si", "note": "Its own record lists a doubt.", "r²SCAN+rVV10": 1.13, "HSE06-D3(BJ)": 1.43, "rev-vdW-DF2": 0.91, "RPBE": 1.18, "ωB97M-V on a cluster": 1.52}, {"member": "Si(110), with one H on each top Si atom; site 1; (*Si)(*SiH)₂Si", "note": "Its own record lists a doubt.", "r²SCAN+rVV10": 1.12, "HSE06-D3(BJ)": 1.45, "rev-vdW-DF2": 0.91, "RPBE": 1.26, "ωB97M-V on a cluster": 1.53}, {"member": "Si(111), with one H on each top Si atom; site 1; (*Si)₃Si", "note": "Its own record lists a doubt.", "r²SCAN+rVV10": 1.13, "HSE06-D3(BJ)": 1.43, "rev-vdW-DF2": 0.9, "RPBE": 1.17, "ωB97M-V on a cluster": 1.52}, {"member": "Si₀.₅Ge₀.₅(100)-(2×1), with one H on each dimer atom; site 1; (*Ge)₂(*SiH)Ge", "note": "Its own record lists a doubt.", "r²SCAN+rVV10": 1.34, "HSE06-D3(BJ)": 1.62, "rev-vdW-DF2": 1.12, "RPBE": 1.34, "ωB97M-V on a cluster": 1.82}], "agreement": {"margin": 0.03, "all methods but CCSD(T) on a cluster and RPBE and ωB97M-V on a cluster": {"on_each_member's_sign": {"agree": 9, "disagree": 0}, "on_each_pair's_order": {"agree": 26, "disagree": 0, "too_close_to_tell": 10}}, "all methods": {"on_each_member's_sign": {"agree": 9, "disagree": 0}, "on_each_pair's_order": {"agree": 24, "disagree": 0, "too_close_to_tell": 12}}, "HSE06-D3(BJ) against r²SCAN+rVV10": {"on_each_member's_sign": {"agree": 9, "disagree": 0}, "on_each_pair's_order": {"agree": 26, "disagree": 0, "too_close_to_tell": 10}, "mean_difference": 0.292, "mean_absolute_difference_as_percent_of_the_mean_size": 24.7, "mean_absolute_difference_in_changes_between_members_as_percent_of_their_mean_size": 20.2}, "rev-vdW-DF2 against r²SCAN+rVV10": {"on_each_member's_sign": {"agree": 9, "disagree": 0}, "on_each_pair's_order": {"agree": 26, "disagree": 0, "too_close_to_tell": 10}, "mean_difference": -0.212, "mean_absolute_difference_as_percent_of_the_mean_size": 18.0, "mean_absolute_difference_in_changes_between_members_as_percent_of_their_mean_size": 8.3}, "RPBE against r²SCAN+rVV10": {"on_each_member's_sign": {"agree": 9, "disagree": 0}, "on_each_pair's_order": {"agree": 24, "disagree": 0, "too_close_to_tell": 12}, "mean_difference": 0.0767, "mean_absolute_difference_as_percent_of_the_mean_size": 6.5, "mean_absolute_difference_in_changes_between_members_as_percent_of_their_mean_size": 46.6}, "ωB97M-V on a cluster against r²SCAN+rVV10": {"on_each_member's_sign": {"agree": 9, "disagree": 0}, "on_each_pair's_order": {"agree": 26, "disagree": 0, "too_close_to_tell": 10}, "mean_difference": 0.422, "mean_absolute_difference_as_percent_of_the_mean_size": 35.7, "mean_absolute_difference_in_changes_between_members_as_percent_of_their_mean_size": 41.8}}}, {"quantity": "the adsorption energy, in eV", "methods_and_checks": ["Plane-wave PAW DFT on slabs in VASP 6.6.1, with no zero-point terms. A learned potential proposed the structures, r²SCAN+rVV10 converged them, and any other method is a single point on those. For five abstractions of H from silanes and germane by H or Br atoms in the gas, whose measured activation energies are 0.03 to 0.22 eV, r²SCAN+rVV10 and HSE06-D3(BJ) gave no barrier, and CCSD(T) on r²SCAN+rVV10's paths was 67% too low, so all missed our mark. These checks, and any counts of repeated searches, are from calculations in our DFT code, another code. The quickest 26 of 28 steps that were searched afresh in both codes had the same sort of outcome, though in one a search found only a part of the path. Their r²SCAN+rVV10 barriers and other energies differed by a mean 0.018 eV (under 2%), and by at most 0.05 eV but for two reaction energies (0.13 and 0.28 eV), whose searches probably found different products. The other 2 weren't compared. RPBE has no dispersion term, so can put a state that dispersion binds, as it does a large adsorbed molecule, far too high. The methods' agreement is therefore also counted without it. A value “on a cluster” is a hybrid's on the slab, corrected to the named method on a cluster that is cut from it, and so isn't independent of that hybrid's."], "members": [{"member": "4H-SiC(0001), with one H on each top Si atom; site 1; (*C)₃Si", "note": "Its own record lists a doubt.", "r²SCAN+rVV10": -0.14, "CCSD(T) on a cluster": -0.12, "HSE06-D3(BJ)": -0.13, "rev-vdW-DF2": -0.13, "RPBE": 0.02, "ωB97M-V on a cluster": -0.11}, {"member": "Ge(100)-(2×1), with one H on each dimer atom; site 1; (*Ge)₂(*GeH)Ge", "note": "Its own record lists a doubt.", "r²SCAN+rVV10": -0.2, "HSE06-D3(BJ)": -0.16, "rev-vdW-DF2": -0.16, "RPBE": 0.16, "ωB97M-V on a cluster": -0.16}, {"member": "Ge(110), with one H on each top Ge atom; site 1; (*Ge)(*GeH)₂Ge", "note": "Its own record lists a doubt.", "r²SCAN+rVV10": -0.13, "HSE06-D3(BJ)": -0.12, "rev-vdW-DF2": -0.13, "RPBE": 0.04, "ωB97M-V on a cluster": -0.12}, {"member": "Ge(111), with one H on each top Ge atom; site 1; (*Ge)₃Ge", "note": "Its own record lists a doubt.", "r²SCAN+rVV10": -0.16, "HSE06-D3(BJ)": -0.13, "rev-vdW-DF2": -0.13, "RPBE": 0.11, "ωB97M-V on a cluster": -0.13}, {"member": "Si(100)-(2×1), with one Cl on each dimer atom; site 1; (*Si)₂(*SiCl)Si", "note": "Its own record lists a doubt.", "r²SCAN+rVV10": -0.17, "CCSD(T) on a cluster": -0.12, "HSE06-D3(BJ)": -0.13, "rev-vdW-DF2": -0.15, "RPBE": 0.08, "ωB97M-V on a cluster": -0.12}, {"member": "Si(100)-(2×1), with one H on each dimer atom; site 1; (*Si)₂(*SiH)Si", "note": "Its own record lists a doubt.", "r²SCAN+rVV10": -0.18, "CCSD(T) on a cluster": -0.14, "HSE06-D3(BJ)": -0.15, "rev-vdW-DF2": -0.17, "RPBE": 0.12, "ωB97M-V on a cluster": -0.14}, {"member": "Si(110), with one H on each top Si atom; site 1; (*Si)(*SiH)₂Si", "note": "Its own record lists a doubt.", "r²SCAN+rVV10": -0.14, "CCSD(T) on a cluster": -0.12, "HSE06-D3(BJ)": -0.12, "rev-vdW-DF2": -0.13, "RPBE": 0.06, "ωB97M-V on a cluster": -0.11}, {"member": "Si(111), with one H on each top Si atom; site 1; (*Si)₃Si", "note": "Its own record lists a doubt.", "r²SCAN+rVV10": -0.14, "CCSD(T) on a cluster": -0.11, "HSE06-D3(BJ)": -0.12, "rev-vdW-DF2": -0.13, "RPBE": 0.08, "ωB97M-V on a cluster": -0.11}, {"member": "Si₀.₅Ge₀.₅(100)-(2×1), with one H on each dimer atom; site 1; (*Ge)₂(*SiH)Ge", "note": "Its own record lists a doubt.", "r²SCAN+rVV10": -0.19, "HSE06-D3(BJ)": -0.14, "rev-vdW-DF2": -0.16, "RPBE": 0.18, "ωB97M-V on a cluster": -0.15}], "agreement": {"margin": 0.03, "all methods but CCSD(T) on a cluster and RPBE and ωB97M-V on a cluster": {"on_each_member's_sign": {"agree": 9, "disagree": 0}, "on_each_pair's_order": {"agree": 0, "disagree": 0, "too_close_to_tell": 36}}, "all methods": {"on_each_member's_sign": {"agree": 0, "disagree": 8, "too_close_to_tell": 1}, "on_each_pair's_order": {"agree": 0, "disagree": 15, "too_close_to_tell": 21}}, "HSE06-D3(BJ) against r²SCAN+rVV10": {"on_each_member's_sign": {"agree": 9, "disagree": 0}, "on_each_pair's_order": {"agree": 3, "disagree": 0, "too_close_to_tell": 33}, "mean_difference": 0.0278, "mean_absolute_difference_as_percent_of_the_mean_size": 17.2, "mean_absolute_difference_in_changes_between_members_as_percent_of_their_mean_size": null}, "rev-vdW-DF2 against r²SCAN+rVV10": {"on_each_member's_sign": {"agree": 9, "disagree": 0}, "on_each_pair's_order": {"agree": 4, "disagree": 0, "too_close_to_tell": 32}, "mean_difference": 0.0178, "mean_absolute_difference_as_percent_of_the_mean_size": 11.0, "mean_absolute_difference_in_changes_between_members_as_percent_of_their_mean_size": null}, "RPBE against r²SCAN+rVV10": {"on_each_member's_sign": {"agree": 0, "disagree": 8, "too_close_to_tell": 1}, "on_each_pair's_order": {"agree": 0, "disagree": 14, "too_close_to_tell": 22}, "mean_difference": 0.256, "mean_absolute_difference_as_percent_of_the_mean_size": 158.6, "mean_absolute_difference_in_changes_between_members_as_percent_of_their_mean_size": null}, "ωB97M-V on a cluster against r²SCAN+rVV10": {"on_each_member's_sign": {"agree": 9, "disagree": 0}, "on_each_pair's_order": {"agree": 7, "disagree": 0, "too_close_to_tell": 29}, "mean_difference": 0.0333, "mean_absolute_difference_as_percent_of_the_mean_size": 20.7, "mean_absolute_difference_in_changes_between_members_as_percent_of_their_mean_size": null}, "CCSD(T) on a cluster against r²SCAN+rVV10": {"on_each_member's_sign": {"agree": 5, "disagree": 0}, "on_each_pair's_order": {"agree": 0, "disagree": 0, "too_close_to_tell": 10}, "mean_difference": 0.032, "mean_absolute_difference_as_percent_of_the_mean_size": 20.8, "mean_absolute_difference_in_changes_between_members_as_percent_of_their_mean_size": null}}}, {"quantity": "the reaction energy, in eV", "methods_and_checks": ["Plane-wave PAW DFT on slabs in VASP 6.6.1, with no zero-point terms. A learned potential proposed the structures, r²SCAN+rVV10 converged them, and any other method is a single point on those. For five abstractions of H from silanes and germane by H or Br atoms in the gas, whose measured activation energies are 0.03 to 0.22 eV, r²SCAN+rVV10 and HSE06-D3(BJ) gave no barrier, and CCSD(T) on r²SCAN+rVV10's paths was 67% too low, so all missed our mark. These checks, and any counts of repeated searches, are from calculations in our DFT code, another code. The quickest 26 of 28 steps that were searched afresh in both codes had the same sort of outcome, though in one a search found only a part of the path. Their r²SCAN+rVV10 barriers and other energies differed by a mean 0.018 eV (under 2%), and by at most 0.05 eV but for two reaction energies (0.13 and 0.28 eV), whose searches probably found different products. The other 2 weren't compared. RPBE has no dispersion term, so can put a state that dispersion binds, as it does a large adsorbed molecule, far too high. The methods' agreement is therefore also counted without it. A value “on a cluster” is a hybrid's on the slab, corrected to the named method on a cluster that is cut from it, and so isn't independent of that hybrid's."], "members": [{"member": "4H-SiC(0001), with one H on each top Si atom; site 1; (*C)₃Si", "note": "Its own record lists a doubt.", "r²SCAN+rVV10": -1.12, "CCSD(T) on a cluster": -1.16, "HSE06-D3(BJ)": -1.03, "rev-vdW-DF2": -0.99, "RPBE": -0.95, "ωB97M-V on a cluster": -1.16}, {"member": "Ge(100)-(2×1), with one H on each dimer atom; site 1; (*Ge)₂(*GeH)Ge", "note": "Its own record lists a doubt.", "r²SCAN+rVV10": 0.67, "HSE06-D3(BJ)": 0.77, "rev-vdW-DF2": 0.73, "RPBE": 0.63, "ωB97M-V on a cluster": 0.82}, {"member": "Ge(110), with one H on each top Ge atom; site 1; (*Ge)(*GeH)₂Ge", "note": "Its own record lists a doubt.", "r²SCAN+rVV10": 0.64, "HSE06-D3(BJ)": 0.74, "rev-vdW-DF2": 0.7, "RPBE": 0.63, "ωB97M-V on a cluster": 0.78}, {"member": "Ge(111), with one H on each top Ge atom; site 1; (*Ge)₃Ge", "note": "Its own record lists a doubt.", "r²SCAN+rVV10": 0.64, "HSE06-D3(BJ)": 0.74, "rev-vdW-DF2": 0.7, "RPBE": 0.62, "ωB97M-V on a cluster": 0.79}, {"member": "Si(100)-(2×1), with one Cl on each dimer atom; site 1; (*Si)₂(*SiCl)Si", "note": "Its own record lists a doubt.", "r²SCAN+rVV10": -0.24, "CCSD(T) on a cluster": -0.15, "HSE06-D3(BJ)": -0.08, "rev-vdW-DF2": -0.18, "RPBE": -0.23, "ωB97M-V on a cluster": -0.14}, {"member": "Si(100)-(2×1), with one H on each dimer atom; site 1; (*Si)₂(*SiH)Si", "note": "Its own record lists a doubt.", "r²SCAN+rVV10": -0.3, "CCSD(T) on a cluster": -0.23, "HSE06-D3(BJ)": -0.15, "rev-vdW-DF2": -0.25, "RPBE": -0.31, "ωB97M-V on a cluster": -0.22}, {"member": "Si(110), with one H on each top Si atom; site 1; (*Si)(*SiH)₂Si", "note": "Its own record lists a doubt.", "r²SCAN+rVV10": -0.29, "CCSD(T) on a cluster": -0.21, "HSE06-D3(BJ)": -0.14, "rev-vdW-DF2": -0.25, "RPBE": -0.27, "ωB97M-V on a cluster": -0.2}, {"member": "Si(111), with one H on each top Si atom; site 1; (*Si)₃Si", "note": "Its own record lists a doubt.", "r²SCAN+rVV10": -0.3, "CCSD(T) on a cluster": -0.22, "HSE06-D3(BJ)": -0.14, "rev-vdW-DF2": -0.25, "RPBE": -0.3, "ωB97M-V on a cluster": -0.21}, {"member": "Si₀.₅Ge₀.₅(100)-(2×1), with one H on each dimer atom; site 1; (*Ge)₂(*SiH)Ge", "note": "Its own record lists a doubt.", "r²SCAN+rVV10": 0.66, "HSE06-D3(BJ)": 0.77, "rev-vdW-DF2": 0.7, "RPBE": 0.61, "ωB97M-V on a cluster": 0.82}], "agreement": {"margin": 0.03, "all methods but CCSD(T) on a cluster and RPBE and ωB97M-V on a cluster": {"on_each_member's_sign": {"agree": 9, "disagree": 0}, "on_each_pair's_order": {"agree": 27, "disagree": 0, "too_close_to_tell": 9}}, "all methods": {"on_each_member's_sign": {"agree": 9, "disagree": 0}, "on_each_pair's_order": {"agree": 27, "disagree": 0, "too_close_to_tell": 9}}, "HSE06-D3(BJ) against r²SCAN+rVV10": {"on_each_member's_sign": {"agree": 9, "disagree": 0}, "on_each_pair's_order": {"agree": 27, "disagree": 0, "too_close_to_tell": 9}, "mean_difference": 0.124, "mean_absolute_difference_as_percent_of_the_mean_size": 23.0, "mean_absolute_difference_in_changes_between_members_as_percent_of_their_mean_size": 4.7}, "rev-vdW-DF2 against r²SCAN+rVV10": {"on_each_member's_sign": {"agree": 9, "disagree": 0}, "on_each_pair's_order": {"agree": 27, "disagree": 0, "too_close_to_tell": 9}, "mean_difference": 0.0611, "mean_absolute_difference_as_percent_of_the_mean_size": 11.3, "mean_absolute_difference_in_changes_between_members_as_percent_of_their_mean_size": 3.5}, "RPBE against r²SCAN+rVV10": {"on_each_member's_sign": {"agree": 9, "disagree": 0}, "on_each_pair's_order": {"agree": 27, "disagree": 0, "too_close_to_tell": 9}, "mean_difference": 0.00778, "mean_absolute_difference_as_percent_of_the_mean_size": 6.8, "mean_absolute_difference_in_changes_between_members_as_percent_of_their_mean_size": 8.8}, "ωB97M-V on a cluster against r²SCAN+rVV10": {"on_each_member's_sign": {"agree": 9, "disagree": 0}, "on_each_pair's_order": {"agree": 27, "disagree": 0, "too_close_to_tell": 9}, "mean_difference": 0.102, "mean_absolute_difference_as_percent_of_the_mean_size": 20.6, "mean_absolute_difference_in_changes_between_members_as_percent_of_their_mean_size": 9.2}, "CCSD(T) on a cluster against r²SCAN+rVV10": {"on_each_member's_sign": {"agree": 5, "disagree": 0}, "on_each_pair's_order": {"agree": 7, "disagree": 0, "too_close_to_tell": 3}, "mean_difference": 0.056, "mean_absolute_difference_as_percent_of_the_mean_size": 16.0, "mean_absolute_difference_in_changes_between_members_as_percent_of_their_mean_size": 15.3}}}]}